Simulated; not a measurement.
{"formula": "ScUS3", "space_group": "Cmcm", "property": "lattice thermal conductivity", "of": {"temperature_K": 600}, "method": {"name": "the phonons' Boltzmann equation with three-phonon, four-phonon and isotope scattering but none by spins, and wave-like tunnelling between branches, on forces from r²SCAN", "program": "The DFT code, phono3py 4.13 and FourPhonon 1.3, with our own scripts for the force constants", "known_error": "In our test of r²SCAN near 300 K on 44 crystals that are bonded in three dimensions, it lay typically 13% above single crystals' measured values and 50% above polycrystals', and one in ten was off by a factor of 2. None of those was a metal or a magnet, or held hydrogen."}, "notes": ["The crystal is taken as perfectly ordered, and any mixing of its elements on one kind of site, as in a solid solution, would usually lower the conductivity, and greatly if their masses differ widely.", "The conductivity is a mean over directions, for the perfect lattice as it is at 0 K, whether or not that survives to this temperature.", "The force constants were fitted to the forces in 64 randomly displaced supercells, without the long-range forces of Born charges, for which the crystal's gap in r²SCAN is too narrow.", "The forces are those of the antiferromagnetic state that was calculated, at 0 K. Heat that the spins carry is left out, and so is their scattering of phonons. That scattering would lower the lattice's part, above all where the spins are disordered. In our test at 300 K, MnF₂, MnO and MnTe, and NiO and Fe₂O₃ with a U, came out at 0.7 to 1.4 times their measured conductivities, but Cr₂O₃ at 3.4 times.", "The strongest bonds set the cubic forces' share, which says little of a loosely held atom.", "The carriers' medians are weighted by the heat that each mode carries, and that of the free path needn't be the product of the other two. These medians follow whichever modes still carry the heat, so more scattering can raise them.", "The carriers' speed along a direction is only its part that way, and the figures that name no direction are of the mean.", "Branches are counted from the lowest at each wavevector.", "The phonons' mesh has 1,050 wavevectors, and a listed mode's share of the heat is that of all its equivalent wavevectors together. The modes nearest Γ also stand for the longer waves that the mesh misses, so their shares, and those of the lowest frequencies, depend on the mesh. The four-phonon rates are sampled at random, so the lifetime and share of a mode that is scattered mostly that way can be far off.", "Tunnelling between branches is in the conductivity, and is left out of the shares of the heat and of the medians.", "An element's sites are numbered in the order in which the structure lists them.", "The heat capacity and the diffusivity too are the vibrations' alone.", "Wavevectors q are in the reciprocal axes of the conventional cell.", "The vibrations are calculated without spin–orbit coupling, which can shift them with such heavy atoms.", "The remaining notes are on the crystal's structure and ground state.", "A partly filled 5f shell has several states in r²SCAN, and a calculation can end in one that is up to 0.1 eV per atom above the lowest, with another gap and another ranking of the magnetic orders.", "The ground state's moments on uranium are the spins alone, without the orbital moments that spin–orbit coupling brings. The real moments on uranium, and their order, may be quite different, or they may vanish.", "r²SCAN puts the filled 5f levels of uranium too high and the empty ones too low, so the real gap may be much wider than r²SCAN's.", "The ground state's two gaps alone don't show whether spin–orbit coupling has inverted the bands.", "r²SCAN can choose the wrong magnetic order, or give one to a crystal that really has none."], "structure": {"cell": {"a": 3.76, "b": 12.221, "c": 9.224}, "sites": [["Sc", "4a", 0, 0, 0], ["U", "4c", 0, 0.2526, 0.25], ["S", "4c", 0, 0.9192, 0.25], ["S", "8f", 0, 0.3596, 0.5605]], "relaxed_in": "r²SCAN", "starting_structure": "a calculated one from the Materials Project"}, "values": {"conductivity_W_per_m_K": 2.1, "conductivity_by_axis_W_per_m_K": {"a": 2.9, "b": 1.4, "c": 1.9}, "isotopically_pure_conductivity_W_per_m_K": 2.1, "conductivity_in_100_nm_grains_W_per_m_K": 1.6, "conductivity_by_axis_within_one_100_nm_grain_W_per_m_K": {"a": 2.4, "b": 0.84, "c": 1.7}, "frequency_below_which_heat_is_carried_in_100_nm_grains_cm-1": {"50%": 79, "90%": 215}, "percent_of_heat_by_the_lowest_three_branches_in_100_nm_grains": 41, "lattice_thermal_diffusivity_mm2_per_s": 1.1, "isochoric_heat_capacity_MJ_per_m3_K": 1.91, "heat_carriers": {"median_free_path_nm": 8.7, "median_speed_km_per_s": 2.4, "median_lifetime_ps": 5.3, "percent_of_heat_capacity_that_carries_half_the_heat": 1.8}, "heat_carriers_along_the_best_direction": {"median_speed_km_per_s": 1.9, "median_lifetime_ps": 4.7, "percent_of_heat_capacity_that_carries_half_the_heat": 1.7}, "heat_carriers_along_the_worst_direction": {"median_speed_km_per_s": 2.1, "median_lifetime_ps": 19, "percent_of_heat_capacity_that_carries_half_the_heat": 0.07}, "frequency_below_which_heat_is_carried_cm-1": {"50%": 56, "90%": 204}, "percent_of_heat_by_frequency_cm-1": {"0 to 50": 46, "50 to 100": 21, "100 to 150": 13, "150 to 200": 10, "200 to 250": 6, "250 to 300": 4, "over 300": 1}, "percent_of_heat_by_branch": {"1": 13, "2": 18, "3": 23, "4": 2, "5": 7, "6": 6, "7 to 30": 31}, "modes_that_carry_the_most_heat": [{"branch": 3, "at": "q = (0, 1/5, 0)", "equivalent_wavevectors": 2, "frequency_cm-1": 24, "speed_km_per_s": 4.3, "lifetime_ps": 93, "percent_of_heat": 6.2}, {"branch": 2, "at": "q = (1/15, 1/5, 0)", "equivalent_wavevectors": 4, "frequency_cm-1": 21, "speed_km_per_s": 2.6, "lifetime_ps": 92, "percent_of_heat": 4.0}, {"branch": 3, "at": "q = (1/15, 0, 0)", "equivalent_wavevectors": 2, "frequency_cm-1": 30, "speed_km_per_s": 4.8, "lifetime_ps": 34, "percent_of_heat": 3.2}, {"branch": 3, "at": "q = (1/15, 0, 1/7)", "equivalent_wavevectors": 4, "frequency_cm-1": 38, "speed_km_per_s": 4.4, "lifetime_ps": 15, "percent_of_heat": 1.9}, {"branch": 3, "at": "q = (0, 0, 1/7)", "equivalent_wavevectors": 2, "frequency_cm-1": 25, "speed_km_per_s": 4.4, "lifetime_ps": 25, "percent_of_heat": 1.6}, {"branch": 1, "at": "q = (1/15, 1/5, 1/7)", "equivalent_wavevectors": 8, "frequency_cm-1": 24, "speed_km_per_s": 2.5, "lifetime_ps": 23, "percent_of_heat": 1.6}, {"branch": 1, "at": "q = (0, 1/5, 1/7)", "equivalent_wavevectors": 4, "frequency_cm-1": 18, "speed_km_per_s": 2.3, "lifetime_ps": 43, "percent_of_heat": 1.3}, {"branch": 2, "at": "q = (0, 0, 1/7)", "equivalent_wavevectors": 2, "frequency_cm-1": 15, "speed_km_per_s": 2.8, "lifetime_ps": 51, "percent_of_heat": 1.3}], "heat_capacity_weighted_anharmonic_linewidth_percent_of_frequency": 3.1, "cubic_forces_at_classical_thermal_displacements_percent_of_harmonic": 23, "four_phonon_percent_of_heat_carrying_phonons_scattering": 15, "tunnelling_percent_of_conductivity": 9}, "ground_state": {"method": "r²SCAN", "program": "dft", "energy_above_hull_meV_per_atom": 0, "magnetic_order": "antiferromagnetic"}, "notes_on_the_results": {"notes": ["The conductivity would be 19% higher without four-phonon scattering, and 1% lower in the relaxation-time approximation.", "Our own correction for the longest sound waves, which phono3py's mesh samples poorly, gives 11% of the conductivity.", "The grains' walls are taken to scatter every phonon. The conductivity in grains includes 0.19 W/(m K) of tunnelling, which was calculated again with the walls' scattering added to the modes' widths. The values by axis within one grain include tunnelling.", "Tunnelling isn't calculated again for the mean values without four-phonon scattering and with one isotope of each element, but is held at 0.19 W/(m K).", "By the fitted force constants, the lowest optical mode at Γ is 69 cm⁻¹, moving the atoms mostly along a, with 94% of its kinetic energy on U; and the lowest mode of the waves that double the cell, at q = (0, 0, 1/2), is 43 cm⁻¹, moving the atoms mostly along b, with 75% of its kinetic energy on U and 17% on S (11% on S2). A mode can be low because its atoms are heavy, so these shares needn't show which atom is held most loosely.", "A separate calculation of its harmonic spectrum, by frozen waves, found no imaginary mode at its own wavevectors."]}, "run_times": {"this_property": ["Drawing of randomly displaced supercells: 1 s on 4 vCPUs (AMD EPYC).", "r²SCAN single point, 68 runs (spin-polarised): from 95 s (60 atoms, 14 k-points) to 12 min (100 atoms, 24 k-points) on 16 vCPUs (AMD EPYC), summing to 5.5 h.", "phono3py and FourPhonon, phonon Boltzmann transport with three-phonon scattering and randomly sampled four-phonon processes, after a fit of force constants to given forces (10 atoms, 1,050 three-phonon q-points): 3.2 min on 16 vCPUs (AMD EPYC).", "Together these used 89 vCPU-hours."]}}